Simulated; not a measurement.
{"formula": "Ag2In8Ga3", "space_group": "Cmmm", "property": "optical response and colour of a metal", "method": {"name": "r²SCAN", "program": "dft", "known_error": "In our tests on 21 metals, its reflectance near 633 nm missed the measured one by 4 percentage points in the median, but by 19 to 28 in copper, TiN and AuAl₂, and in an earlier test by 38 in VN."}, "notes": ["The spectrum is that of independent particles, without local fields or spin–orbit coupling. The free electrons' damping isn't calculated, but taken as 0.1 eV. The transitions between bands are smeared by 0.1 eV, and their lifetimes, which would smooth peaks and dips, are left out.", "A reflectance is a flat surface's at normal incidence, and the colour is that of its mirror reflection in daylight. They and ε are means over polarisations. The film is free-standing and has that mean ε, and the sunlight is AM1.5G. The sphere is far smaller than the wavelength, and a value for a range is a mean over photon energy.", "The lowest plasmon is taken as the first energy at which ε₁ rises through zero with an ε₂ under 2, or under 5 if that zero is sharp. The strongest peak of energy loss can lie far higher. Over 8 eV ε₁ often grazes zero, so the plasmon can be many eV wide, and another zero could have counted. Its energy hasn't been tested against measurement."], "values": {"unscreened_plasma_energy_of_free_electrons_eV": 6.07, "least_unscreened_plasma_energy_over_polarisations_eV": 5.8, "polarisation_of_plasmon_and_onset": "none, as they are those of the mean ε", "lowest_plasmon_eV": 11.19, "interband_onset_eV": null, "reflectance_percent": {"450 nm": 84, "550 nm": 84, "633 nm": 84, "650 nm": 84}, "permittivity_at_633_nm": {"ε1": -34, "ε2": 22}, "interband_ε2": {"0.5 eV": 188, "0.75 eV": 113, "1 eV": 81, "1.25 eV": 61, "1.5 eV": 40, "2 eV": 20, "3 eV": 6.9, "5 eV": 1.5}, "plasmonic_quality_−ε1/ε2_at_633_nm": 1.6, "colour_CIELAB": {"L*": 93, "a*": 0, "b*": 0, "C*": 0}, "sunlight_absorbed_by_an_opaque_piece_percent": 15, "daylight_through_a_10_nm_film_percent": 14, "width_of_hyperbolic_range_eV": 0.0, "absorption_of_a_small_sphere_in_water_um2_per_um3": {"400 to 700 nm": 6.0, "700 to 1350 nm": 1.5}, "mean_interband_ε2_from_800_to_2500_nm": 89}, "structure": {"cell": {"a": 9.756, "b": 13.491, "c": 4.744}, "sites": [["Ag", "4i", 0, 0.2571, 0], ["In", "4j", 0, 0.1372, 0.5], ["In", "4j", 0, 0.3811, 0.5], ["In", "8p", 0.2458, 0.3695, 0], ["Ga", "2a", 0, 0, 0], ["Ga", "4h", 0.2463, 0, 0.5]], "relaxed_in": "r²SCAN", "starting_structure": "a calculated one from the Alexandria database"}, "ground_state": {"method": "r²SCAN", "program": "dft", "energy_above_hull_meV_per_atom": 59, "magnetic_order": "none"}, "notes_on_the_results": {"notes": ["The free electrons' plasma energy is 6.07 eV (6.4 along a, 5.9 along b and 5.8 along c). With the transitions between bands, the lowest plasmon lies at 11.19 eV, where the mean ε₁ rises through zero and ε₂, with the free electrons' part, is 0.37.", "The mean ε₂ of the transitions between bands is already over 1 at 0.3 eV, the lowest energy that is looked at, so no onset is given. A clear window, in which it stays under 1 just above the plasmon, is looked for only where the plasmon lies under 5 eV.", "At 633 nm, depending on the polarisation, it reflects 86% along a, 83% along b and 83% along c, a contrast of 3 points.", "The absorption of a small sphere of it in water has no strong, clear peak between 0.5 and 5 eV, but rises to 142 μm² per μm³ by 5 eV. The sphere's plasmon needs ε₁ near −3.5 and a small ε₂.", "The remaining notes are on the crystal's structure and ground state.", "The crystal's relaxation began in space group P2/m with 13 atoms in the primitive cell, and ended within 0.03 Å of the higher symmetry of space group Cmmm."]}, "run_times": {"this_property": ["r²SCAN single point with independent-particle optics (13 atoms, 210 k-points, 105-point k-mesh for the optics, 180 bands, k·p interpolation between the k-points): 89 s on 16 vCPUs (Intel Xeon)."]}}